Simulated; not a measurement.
{"formula": "Ho4O4(BO3)Cl", "space_group": "P2_1/c", "property": "Bader charges", "method": {"name": "r²SCAN, with Bader's analysis of the density", "program": "our DFT code", "known_error": "In our tests on ten compounds of lanthanides with 4f in the core, our DFT code's charge on the lanthanide was 0.03 to 0.08 e higher than VASP's, and no other element's differed by more."}, "notes": ["Sites are numbered by element in the order of the structure's list, and are given only where an element's atoms differ by 0.05 e or more.", "A Bader charge is not an oxidation state: in a salt it's usually smaller, and in an alloy it also counts how the atoms share the space.", "Our own script averages the atoms' charges, and gives any maximum of the density on a bond between two like atoms of a non-metal or metalloid to those atoms.", "The remaining notes are on the crystal's structure and ground state.", "Ho is calculated as trivalent, with its 4f electrons held in the core, so their moment and levels are left out. Its PAW file is pslibrary's, regenerated with an added f projector that was set by agreement with VASP.", "The gap in r²SCAN is usually too narrow, but the 4f levels that are left out, above all Pr's and Tb's, can really lie inside a wide gap, and make the real one narrower still."], "values": {"mean_charges_e": {"Ho": 2.2, "B": 2.41, "O": -1.49, "Cl": -0.8}, "charges_of_unlike_sites_e": {"O1": -1.42, "O2": -1.4, "O3": -1.42, "O4": -1.42, "O5": -1.58, "O6": -1.58, "O7": -1.57}, "mean_basin_volumes_Å3": {"Ho": 13.3, "B": 1.5, "O": 13.8, "Cl": 26.8}}, "structure": {"cell": {"a": 8.517, "b": 7.958, "c": 12.129, "beta": 119.74}, "sites": [["Ho", "4e", 0.0701, 0.14, 0.4197], ["Ho", "4e", 0.0742, 0.6172, 0.4079], ["Ho", "4e", 0.2967, 0.124, 0.7785], ["Ho", "4e", 0.319, 0.6141, 0.7795], ["B", "4e", 0.369, 0.1317, 0.0864], ["O", "4e", 0.0395, 0.1222, 0.5971], ["O", "4e", 0.075, 0.6209, 0.5928], ["O", "4e", 0.1802, 0.1176, 0.2827], ["O", "4e", 0.1891, 0.6377, 0.2731], ["O", "4e", 0.273, 0.1096, 0.957], ["O", "4e", 0.384, 0.2086, 0.6329], ["O", "4e", 0.4385, 0.5015, 0.6671], ["Cl", "4e", 0.383, 0.6534, 0.0318]], "relaxed_in": "r²SCAN", "starting_structure": "a calculated one from the Materials Project"}, "ground_state": {"method": "r²SCAN", "program": "our DFT code", "energy_above_hull_meV_per_atom": 0, "magnetic_order_without_4f_moments": "none"}, "run_times": {"this_property": ["Our DFT code, r²SCAN single point with Bader charges (52 atoms, 60 k-points): 60 s on 16 vCPUs (AMD EPYC)."]}}